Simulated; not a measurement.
{"formula": "Na3Ca3InP4", "space_group": "P6_3mc", "property": "electronic permittivity and Born charges", "method": {"name": "HSE06 perturbation theory, with the ions held, on the structure from r²SCAN", "program": "dft", "known_error": "In our tests of HSE06 on 19 crystals without moments, the electronic permittivity was typically 2% from the measured one, and at worst 35% too low."}, "notes": ["The indices and the reflectance, at normal incidence, hold well below the gap and above the vibrations, and the polarisability is by Clausius and Mossotti's relation. A single permittivity is a mean over directions, and the single index and the reflectance follow from the mean electronic permittivity. The principal indices are listed lowest first, and the birefringence is their spread.", "Tensors have x along a and y in the plane of a and b, and a Born tensor is that of the atom at its site's listed position, with a row for each direction of the field. An element's sites are numbered in the structure's order.", "The structure's stability wasn't tested in HSE06.", "The remaining notes are on the crystal's structure and ground state.", "The gap in r²SCAN is typically 20 to 30% too narrow, by our tests."], "caution": "Some of these results are doubtful; see the notes after them.", "values": {"electronic_permittivity": 6.41, "refractive_index": 2.53, "principal_refractive_indices": [2.492, 2.492, 2.609], "birefringence": 0.117, "reflectance_below_the_gap": 0.188, "electronic_polarisability_Å3_per_formula_unit": 41.3, "electronic_permittivity_tensor": [[6.21, 0, 0], [0, 6.21, 0], [0, 0, 6.81]], "born_charges_e": [{"site": "Na", "mean": 1.1, "tensor": [[1.04, 0.22, -0.06], [0.22, 1.29, 0.04], [-0.14, 0.08, 0.98]]}, {"site": "Ca", "mean": 2.1, "tensor": [[2.37, -0.71, -0.54], [-0.71, 1.55, 0.31], [-0.08, 0.05, 2.37]]}, {"site": "In", "mean": 1.73, "tensor": [[1.48, 0, 0], [0, 1.48, 0], [0, 0, 2.22]]}, {"site": "P1", "mean": -3.08, "tensor": [[-2.63, 0, 0], [0, -2.63, 0], [0, 0, -3.99]]}, {"site": "P2", "mean": -2.75, "tensor": [[-2.63, -0.2, -0.21], [-0.2, -2.86, 0.12], [-0.07, 0.04, -2.76]]}]}, "structure": {"cell": {"a": 9.354, "c": 7.103}, "sites": [["Na", "6c", 0.1364, 0.8636, 0], ["Ca", "6c", 0.472, 0.528, 0.3372], ["In", "2b", "1/3", "2/3", 0.7171], ["P", "2b", "1/3", "2/3", 0.0799], ["P", "6c", 0.1862, 0.8138, 0.5988]], "relaxed_in": "r²SCAN", "starting_structure": "a measured one from the Crystallography Open Database"}, "ground_state": {"method": "r²SCAN", "program": "dft", "energy_above_hull_meV_per_atom": 5, "magnetic_order": "none"}, "notes_on_the_results": {"notes": ["Those differ slightly, which adds to the error of any difference between the runs, and can by itself fail a check.", "The field's k-mesh was a little too coarse. So HSE06's response is corrected by two thirds of the change that r²SCAN shows from that mesh to a converged one, since HSE06's electronic permittivity changed by about that share in our tests. Uncorrected, the mean electronic permittivity is 6.35.", "Where the gap without exact exchange is narrow or closed, as it is here, HSE06's electronic permittivity can be far off."]}, "run_times": {"this_property": ["HSE06 single point (22 atoms, 3×3×3 k-mesh): 21 s on 16 vCPUs (AMD EPYC).", "HSE06 DFPT permittivity and Born charges with their ground state (22 atoms, 3×3×3 k-mesh): 13 min on 32 vCPUs (Intel Xeon).", "r²SCAN DFPT permittivity and Born charges with their ground state (22 atoms, 3×3×3 k-mesh): 85 s on 16 vCPUs (Intel Xeon).", "r²SCAN DFPT permittivity and Born charges with their ground state (22 atoms, 80 k-points, further k-points of its own for the field's response): 81 s on 16 vCPUs (Intel Xeon).", "Together these used 8.0 vCPU-hours."]}}